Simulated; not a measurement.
{"formula": "YAg2Zn5", "space_group": "Immm", "property": "optical response and colour of a metal", "method": {"name": "r²SCAN", "program": "dft", "known_error": "In our tests on 21 metals, its reflectance near 633 nm missed the measured one by 4 percentage points in the median, but by 19 to 28 in copper, TiN and AuAl₂, and in an earlier test by 38 in VN."}, "notes": ["The spectrum is that of independent particles, without local fields or spin–orbit coupling. The free electrons' damping isn't calculated, but taken as 0.1 eV. The transitions between bands are smeared by 0.1 eV, and their lifetimes, which would smooth peaks and dips, are left out.", "A reflectance is a flat surface's at normal incidence, and the colour is that of its mirror reflection in daylight. They and ε are means over polarisations. The film is free-standing and has that mean ε, and the sunlight is AM1.5G. The sphere is far smaller than the wavelength, and a value for a range is a mean over photon energy. The dip is the lowest clear local minimum from 390 to 750 nm, and its place is only rough.", "r²SCAN puts the filled d bands of Ag too high, so any transitions from them begin too low, in a true metal by some tenths of an eV.", "The lowest plasmon is taken as the first energy at which ε₁ rises through zero with an ε₂ under 2, or under 5 if that zero is sharp. The strongest peak of energy loss can lie far higher. Over 8 eV ε₁ often grazes zero, so the plasmon can be many eV wide, and another zero could have counted. Its energy hasn't been tested against measurement."], "values": {"unscreened_plasma_energy_of_free_electrons_eV": 5.74, "least_unscreened_plasma_energy_over_polarisations_eV": 4.73, "polarisation_of_plasmon_and_onset": "along a", "lowest_plasmon_eV": 11.32, "interband_onset_eV": null, "reflectance_percent": {"450 nm": 54, "550 nm": 66, "633 nm": 69, "650 nm": 70}, "permittivity_at_633_nm": {"ε1": -13, "ε2": 16}, "dip_in_reflectance": {"wavelength_nm": 430, "reflectance_percent": 53}, "interband_ε2": {"0.5 eV": 90, "0.75 eV": 64, "1 eV": 52, "1.25 eV": 32, "1.5 eV": 23, "2 eV": 15, "3 eV": 12, "5 eV": 4.4}, "plasmonic_quality_−ε1/ε2_at_633_nm": 0.85, "colour_CIELAB": {"L*": 85, "a*": -1, "b*": 10, "C*": 10}, "sunlight_absorbed_by_an_opaque_piece_percent": 28, "daylight_through_a_10_nm_film_percent": 29, "width_of_hyperbolic_range_eV": 0.0, "absorption_of_a_small_sphere_in_water_um2_per_um3": {"400 to 700 nm": 19, "700 to 1350 nm": 3.4}, "mean_interband_ε2_from_800_to_2500_nm": 50}, "structure": {"cell": {"a": 3.689, "b": 7.276, "c": 10.507}, "sites": [["Y", "2a", 0, 0, 0], ["Ag", "4j", 0.5, 0, 0.2464], ["Zn", "2d", 0.5, 0, 0.5], ["Zn", "8l", 0, 0.1933, 0.3748]], "relaxed_in": "r²SCAN", "starting_structure": "a calculated one from the Alexandria database"}, "ground_state": {"method": "r²SCAN", "program": "dft", "energy_above_hull_meV_per_atom": 102, "magnetic_order": "none"}, "notes_on_the_results": {"notes": ["The free electrons' plasma energy is 5.74 eV (6.6 along a, 4.7 along b and 5.7 along c). The plasmon is given for light polarised along a, where the crystal conducts best. With the transitions between bands, the lowest plasmon lies at 11.32 eV, where that polarisation's ε₁ rises through zero and ε₂, with the free electrons' part, is 0.93.", "Up to 8 eV, the mean ε₂ of the transitions between bands has a local peak of 13 at 3.1 eV. For light polarised along a, the ε₂ of the transitions between bands is already over 1 at 0.3 eV, the lowest energy that is looked at, so no onset is given. A clear window, in which it stays under 1 just above the plasmon, is looked for only where the plasmon lies under 5 eV.", "At 633 nm, by axis, ε is −21 + 16i along a, −9.3 + 15i along b and −10 + 17i along c. Depending on the polarisation, it reflects 79% along a, 64% along b and 65% along c, a contrast of 15 points.", "The absorption of a small sphere of it in water has no strong, clear peak between 0.5 and 5 eV, but rises to 114 μm² per μm³ by 5 eV. The sphere's plasmon needs ε₁ near −3.5 and a small ε₂."]}, "run_times": {"this_property": ["r²SCAN single point with independent-particle optics (8 atoms, 400 k-points, 100-point k-mesh for the optics, 104 bands, k·p interpolation between the k-points): 96 s on 4 vCPUs (Intel Xeon)."]}}